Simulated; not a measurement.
{"formula": "SrPdAg2In", "space_group": "Imm2", "property": "electric field gradients and quadrupole couplings", "method": {"name": "r²SCAN", "program": "our DFT code", "known_error": "In our tests on 74 crystals, 83 quadrupole couplings of various elements lay typically 10% from the measured ones, and within 25% four times in five, though small ones can be far off."}, "notes": ["The gradients are for atoms at rest. Vzz is the tensor's principal value of largest size. A coupling is the size of eQVzz/h, for the isotope's tabulated quadrupole moment Q (Stone, IAEA, INDC(NDS)-0833, 2021). A site's number counts its element's sites in the structure's order.", "Spin–orbit coupling is left out, which can move the gradients at and beside In. In our tests it moved some heavy elements' by next to nothing, and Bi's in Bi₂Se₃ by over half.", "The gradient at Pd is what is left of large parts that cancel. In our repeats of gradients over 0.3 × 10²¹ V/m² that passed our other checks, our DFT code's and VASP's sizes differed by over a quarter at 3 of 36 sites of Pd and 12 of 55 of Pt."], "caution": "Some of these results are doubtful; see the notes after them.", "structure": {"cell": {"a": 4.129, "b": 4.494, "c": 12.463}, "sites": [["Sr", "2a", 0, 0, 0], ["Pd", "2a", 0, 0, 0.401], ["Ag", "2a", 0, 0, 0.6168], ["Ag", "2b", 0, 0.5, 0.2699], ["In", "2b", 0, 0.5, 0.7593]], "relaxed_in": "r²SCAN", "starting_structure": "a calculated one from the Alexandria database"}, "values": {"sites": {"Sr": {"Vzz_1e21_V_per_m2": 4.44, "asymmetry": 0.24, "isotope": "87Sr", "quadrupole_coupling_size_MHz": 32.7, "highest_NQR_line_MHz": 5.43}, "Pd": {"Vzz_1e21_V_per_m2": -5.83, "asymmetry": 0.73, "isotope": "105Pd", "quadrupole_coupling_size_MHz": 93.0, "highest_NQR_line_MHz": 25.7}, "Ag1": {"Vzz_1e21_V_per_m2": -7.49, "asymmetry": 0.55}, "Ag2": {"Vzz_1e21_V_per_m2": -3.7, "asymmetry": 0.3}, "In": {"Vzz_1e21_V_per_m2": 4.58, "asymmetry": 0.86, "Vzz_axis": "along b", "isotope": "115In", "quadrupole_coupling_size_MHz": 85.4, "highest_NQR_line_MHz": 13.3}}}, "ground_state": {"method": "r²SCAN", "program": "our DFT code", "energy_above_hull_meV_per_atom": 90, "magnetic_order": "none"}, "notes_on_the_results": {"notes": ["By Löwdin's projections, In's p orbital along the axis of Vzz holds 0.77 electrons, and the two across it 0.76 each on average. These counts move charge from anions to cations, so they compare only between sites with like neighbours, and to about 0.03 electron. In our tests an imbalance of under 0.2 electron followed the gradient poorly.", "At Sr, Pd, Ag1 and Ag2, a coarser mesh of k-points may change the gradient by up to a quarter, or by 0.04 × 10²¹ V/m² where it is small.", "Where the asymmetry is near 1, Vzz's sign and axis say little."]}, "run_times": {"this_property": ["Our DFT code, r²SCAN single point with electric field gradients (5 atoms, 3,840 k-points): 29 s on 16 vCPUs (AMD EPYC).", "Our DFT code, r²SCAN single point with electric field gradients (5 atoms, 1,728 k-points): 59 s on 4 vCPUs (AMD EPYC).", "Our DFT code, r²SCAN single point (5 atoms, 768 k-points): 42 s on 4 vCPUs (AMD EPYC).", "Together these used 14 vCPU-minutes."]}}